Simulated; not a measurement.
{"formula": "Hf4MoIn3", "space_group": "P4/mmm", "property": "orbital make-up of the electronic states", "method": {"name": "r²SCAN, with Löwdin's projections of the states", "program": "our DFT code", "known_error": "In our tests on 61 crystals, our DFT code and VASP agreed within 0.05 eV on a centre and 1 point on a share nine times in ten, but another choice of orbitals often changes a share by 10 to 60% of itself, and typically moves a centre by 0.1 eV, or by 0.3 for an early metal's d and 0.7 for a metal's p."}, "notes": ["Our DFT code projects the states on free atoms' orbitals, made orthogonal by Löwdin's method, and our own script averages over energy, so counts and shares are approximate.", "A shell's centre is the mean energy of the middle 80% of its filled states, over all its element's atoms, and its marks are the means around their 10% and 90% points. Its count includes its share of the bonds, so a formally empty shell has one too.", "Energies are from the Fermi level, and states are counted down to −17 eV. A shell may have gaps between its marks, so its centre is a mean and needn't be a level. Weight in a distant band can pull a mark far out, and the centre too.", "Densities of states are of both spins, and are converged to about 5%, except beside narrow peaks and in dips. Those at the Fermi level are averaged over about 0.1 eV, so beside a steep edge they take in its tail.", "The rest of the states lies in shells that aren't named, such as most elements' outer s, or in no orbital, as between the atoms. Most metals' empty p shells aren't projected on, so their neighbours' counts and shares take in part of that weight.", "These states are calculated without spin–orbit coupling, which would split Hf 5d and In 5p."], "values": {"filled_shells": {"Hf 5d": {"electrons_per_atom": 3.0, "centre_eV": -2.05, "lower_mark_eV": -5.1, "upper_mark_eV": -0.5}, "Mo 4d": {"electrons_per_atom": 5.4, "centre_eV": -1.93, "lower_mark_eV": -3.5, "upper_mark_eV": -0.7}, "In 5s": {"electrons_per_atom": 1.1, "centre_eV": -6.44, "lower_mark_eV": -8.6, "upper_mark_eV": -3.2}, "In 5p": {"electrons_per_atom": 2.3, "centre_eV": -3.15, "lower_mark_eV": -6.9, "upper_mark_eV": -1.0}}, "states_at_the_fermi_level_per_eV_per_atom": 0.69, "mean_states_per_eV_per_atom_in_ranges_from_the_fermi_level": {"−1.5 to 0 eV": 0.73, "−0.3 to 0 eV": 0.51, "0 to 0.3 eV": 0.68, "0 to 1.5 eV": 0.65}, "shares_at_the_fermi_level_percent": {"Hf 5d": 66, "In 5p": 14, "Mo 4d": 11, "In 5s": 2, "the rest": 7}, "states_at_the_fermi_level_per_eV_per_atom_of_its_element": {"Hf 5d": 0.9, "Mo 4d": 0.6, "In 5s": 0.042, "In 5p": 0.25}}, "structure": {"cell": {"a": 3.341, "c": 14.958}, "sites": [["Hf", "2g", 0, 0, 0.1013], ["Hf", "2g", 0, 0, 0.3643], ["Mo", "1c", 0.5, 0.5, 0], ["In", "1d", 0.5, 0.5, 0.5], ["In", "2h", 0.5, 0.5, 0.2341]], "relaxed_in": "r²SCAN", "starting_structure": "a calculated one from the Alexandria database"}, "ground_state": {"method": "r²SCAN", "program": "our DFT code", "energy_above_hull_meV_per_atom": 58, "magnetic_order": "none"}, "notes_on_the_results": {"notes": ["Within 1.5 eV of the Fermi level the density of states, per eV and atom and averaged over about 0.1 eV, is highest (1.19) at the lower end of that range. Within 1.5 eV of the Fermi level it is lowest (0.45) at −0.30 eV."]}, "run_times": {"this_property": ["Our DFT code, r²SCAN single point with density of states (8 atoms, 363 k-points, 2,000-point k-mesh for the density of states): 24 s on 16 vCPUs (Intel Xeon)."]}}